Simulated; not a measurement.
{"series": "CH2CHCHCCH2* → CH2CCHCCH2* + H*, on the clean faces of conductors", "what_changes": "the face", "about": "These values are gathered from the members' own records, and the series may have further members that aren't given here. A pair of members is compared in the methods that have both. The methods disagree on it if two put it in opposite orders, each by more than any stated margin, and it's otherwise too close to tell if one is within that margin. Signs are counted likewise. A percentage is null where the mean size is within the margin. Agreement between methods doesn't show that they're right.", "quantities": [{"quantity": "the reaction's energy, in eV", "methods_and_checks": ["Plane-wave PAW DFT. rev-vdW-DF2 made the structures and vibrations, from starts that learned potentials proposed, and r²SCAN+rVV10, optB88-vdW and RPBE are single points on those structures. optB88-vdW is close kin to rev-vdW-DF2, so their agreement shows little, and RPBE has no dispersion, so it binds large fragments too weakly. A star marks what is adsorbed. Each fragment is alone in its cell on a clean face, where a film that grows is crowded and rough. Energies are electronic, with no zero-point energy unless they say so. Against 9 binding energies of H, O and small molecules on Ru, Rh and Ir, derived from measurements, the mean absolute error was 0.33 eV (29% of the mean size) in rev-vdW-DF2, 0.49 (43%) in r²SCAN+rVV10, 0.33 (29%) in optB88-vdW and 0.29 (25%) in RPBE. In rev-vdW-DF2, all of them were too strong. RPBE's error is mostly that of NH₃ and two alkanes, which it binds too weakly or not at all. In rev-vdW-DF2, 7 differences between them of over 0.2 eV (0.61 on average) were 25% off, and 100% had the right sign. So rev-vdW-DF2 missed our pass mark (0.2 eV and 25%, with differences under 50% off and 85% right in sign). Trends between faces are barely tested. No measured case had a halogen, a precursor or a large ligand, or was on Mo or a compound."], "members": [{"member": "Mo(111)", "rev-vdW-DF2": -0.22, "r²SCAN+rVV10": -0.24, "optB88-vdW": -0.18, "RPBE": -0.25}, {"member": "NiSi(010)", "rev-vdW-DF2": 0.04, "r²SCAN+rVV10": -0.03, "optB88-vdW": 0.05, "RPBE": 0.1}, {"member": "PtSi(011)", "rev-vdW-DF2": 0.55, "r²SCAN+rVV10": 0.55, "optB88-vdW": 0.59, "RPBE": 0.74}, {"member": "η₂-CuAl(001)", "rev-vdW-DF2": 0.68, "r²SCAN+rVV10": 0.84, "optB88-vdW": 0.58, "RPBE": 0.71}], "agreement": {"margin": 0.05, "all methods but RPBE": {"on_each_member's_sign": {"agree": 3, "disagree": 0, "too_close_to_tell": 1}, "on_each_pair's_order": {"agree": 5, "disagree": 0, "too_close_to_tell": 1}}, "all methods": {"on_each_member's_sign": {"agree": 3, "disagree": 0, "too_close_to_tell": 1}, "on_each_pair's_order": {"agree": 5, "disagree": 0, "too_close_to_tell": 1}}, "r²SCAN+rVV10 against rev-vdW-DF2": {"on_each_member's_sign": {"agree": 3, "disagree": 0, "too_close_to_tell": 1}, "on_each_pair's_order": {"agree": 6, "disagree": 0}, "mean_difference": 0.0175, "mean_absolute_difference_as_percent_of_the_mean_size": 16.8, "mean_absolute_difference_in_changes_between_members_as_percent_of_their_mean_size": 22.1}, "optB88-vdW against rev-vdW-DF2": {"on_each_member's_sign": {"agree": 3, "disagree": 0, "too_close_to_tell": 1}, "on_each_pair's_order": {"agree": 5, "disagree": 0, "too_close_to_tell": 1}, "mean_difference": -0.0025, "mean_absolute_difference_as_percent_of_the_mean_size": 12.8, "mean_absolute_difference_in_changes_between_members_as_percent_of_their_mean_size": 14.0}, "RPBE against rev-vdW-DF2": {"on_each_member's_sign": {"agree": 3, "disagree": 0, "too_close_to_tell": 1}, "on_each_pair's_order": {"agree": 5, "disagree": 0, "too_close_to_tell": 1}, "mean_difference": 0.0625, "mean_absolute_difference_as_percent_of_the_mean_size": 20.8, "mean_absolute_difference_in_changes_between_members_as_percent_of_their_mean_size": 21.5}}}, {"quantity": "the barrier, as the rise from the reactants to the highest of them, the top and the products, in eV", "methods_and_checks": ["Plane-wave PAW DFT. rev-vdW-DF2 made the structures and vibrations, from starts that learned potentials proposed, and r²SCAN+rVV10, optB88-vdW and RPBE are single points on those structures. optB88-vdW is close kin to rev-vdW-DF2, so their agreement shows little, and RPBE has no dispersion, so it binds large fragments too weakly. A star marks what is adsorbed. Each fragment is alone in its cell on a clean face, where a film that grows is crowded and rough. Energies are electronic, with no zero-point energy unless they say so. Against 15 barriers of small molecules on Ru, Rh, Ir and NiAl, derived from measurements (three are those of functionals that match molecular beams, one of them RPBE), the mean absolute error was 0.41 eV (46% of the mean size) in rev-vdW-DF2, 0.50 (55%) in r²SCAN+rVV10, 0.35 (39%) in optB88-vdW and 0.16 (18%) in RPBE. On average rev-vdW-DF2 put the 7 from the gas 0.56 eV (77%) too low, the 5 splittings on the surface 0.29 eV (31%) too low and the 3 recombinations 0.28 eV (22%) too high. In rev-vdW-DF2, 29 differences between them of over 0.2 eV (0.87 on average) were 58% off, and 86% had the right sign. So rev-vdW-DF2 missed our pass mark (0.2 eV and 25%, with differences under 50% off and 85% right in sign). RPBE met it. Trends between faces are barely tested. No measured case had a halogen, a precursor or a large ligand, or was on Mo or a silicide."], "members": [{"member": "Mo(111)", "rev-vdW-DF2": 0.48, "r²SCAN+rVV10": 0.49, "optB88-vdW": 0.61, "RPBE": 0.58}, {"member": "NiSi(010)", "note": "On the lowest proposed path DFT couldn't converge this step's saddle, so the barrier is only an estimate, which may be too high or too low.", "rev-vdW-DF2": 1.0, "r²SCAN+rVV10": 1.01, "optB88-vdW": 1.1, "RPBE": 1.06}, {"member": "PtSi(011)", "rev-vdW-DF2": 1.78, "r²SCAN+rVV10": 1.88, "optB88-vdW": 1.91, "RPBE": 1.98}, {"member": "η₂-CuAl(001)", "rev-vdW-DF2": 1.42, "r²SCAN+rVV10": 1.51, "optB88-vdW": 1.45, "RPBE": 1.55}], "agreement": {"margin": 0.05, "all methods but RPBE": {"on_each_member's_sign": {"agree": 4, "disagree": 0}, "on_each_pair's_order": {"agree": 6, "disagree": 0}}, "all methods": {"on_each_member's_sign": {"agree": 4, "disagree": 0}, "on_each_pair's_order": {"agree": 6, "disagree": 0}}, "r²SCAN+rVV10 against rev-vdW-DF2": {"on_each_member's_sign": {"agree": 4, "disagree": 0}, "on_each_pair's_order": {"agree": 6, "disagree": 0}, "mean_difference": 0.0525, "mean_absolute_difference_as_percent_of_the_mean_size": 4.5, "mean_absolute_difference_in_changes_between_members_as_percent_of_their_mean_size": 8.1}, "optB88-vdW against rev-vdW-DF2": {"on_each_member's_sign": {"agree": 4, "disagree": 0}, "on_each_pair's_order": {"agree": 6, "disagree": 0}, "mean_difference": 0.0975, "mean_absolute_difference_as_percent_of_the_mean_size": 8.3, "mean_absolute_difference_in_changes_between_members_as_percent_of_their_mean_size": 7.6}, "RPBE against rev-vdW-DF2": {"on_each_member's_sign": {"agree": 4, "disagree": 0}, "on_each_pair's_order": {"agree": 6, "disagree": 0}, "mean_difference": 0.123, "mean_absolute_difference_as_percent_of_the_mean_size": 10.5, "mean_absolute_difference_in_changes_between_members_as_percent_of_their_mean_size": 10.4}}}]}